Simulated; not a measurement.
{"formula": "SrPdIrO6", "space_group": "P-31c", "property": "phonon spectrum", "method": {"name": "harmonic phonons by finite displacements in r²SCAN", "program": "The DFT code for the forces and phonopy 4.13 for the interpolation, with our own scripts for the force constants and sums", "known_error": "In our tests of r²SCAN on magnetic insulators, mostly with a U, the highest optical frequency at Γ, without any longitudinal shift, was typically 1% from the measured one and at worst 35% (17 crystals), and the entropy, which lacks the spins' part, up to 22% too low (4)."}, "notes": ["The force constants are from frozen waves at 4 distinct wavevectors, on a superlattice that is at least 10 Å across.", "The LO–TO splitting is from Born charges and ε∞ found by perturbation theory with PBEsol+U, on the crystal as relaxed in PBEsol+U, with a U of 2.5 eV on Ir, so the longitudinal modes and the highest frequency are less sure than the rest.", "The sums over the modes are given whether or not the crystal survives to each temperature, and leave out anharmonicity, thermal expansion and the spins' part.", "An instability between the calculated wavevectors could be missed, as could a weak one to a uniform strain.", "The Debye temperature is that of a Debye spectrum with the same mean frequency, and can lie far from the usual one, which rests on the sound waves.", "The dispersion's lines are in the reciprocal axes of the conventional cell, and run from Γ up to the wave that doubles the primitive cell. A point with * is interpolated, which is least sure for the lowest branches, and can make a real mode imaginary. At ζ = 0 the longitudinal modes have their shift for that direction.", "The values leave out spin–orbit coupling.", "The remaining notes are on the crystal's structure and ground state.", "The magnetic orders were compared without spin–orbit coupling, which is strong on Ir, and can change which is lowest.", "r²SCAN can choose the wrong magnetic order, or give one to a crystal that really has none."], "caution": "The crystal's structure or ground state is in some doubt; see the notes after the results.", "structure": {"cell": {"a": 5.199, "c": 10.728}, "sites": [["Sr", "2b", 0, 0, 0], ["Pd", "2c", "1/3", "2/3", 0.25], ["Ir", "2d", "2/3", "1/3", 0.25], ["O", "12i", 0.0093, 0.3746, 0.6504]], "relaxed_in": "r²SCAN", "starting_structure": "a calculated one from the Alexandria database"}, "values": {"has_imaginary_modes": false, "highest_frequency_cm-1": 699, "optical_frequencies_at_gamma_cm-1": [57, 57, 84, 109, 109, 123, 123, 126, 180, 182, 183, 222, 222, 234, 234, 242, 243, 283, 283, 285, 285, 309, 309, 316, 316, 321, 329, 504, 504, 508, 508, 516, 518, 536, 536, 537, 537, 570, 570, 574, 574, 582, 582, 583, 600, 600, 612, 612, 656, 689, 699], "frequencies_at_zone_boundary_cm-1": {"A": [38, 38, 38, 38, 58, 58, 117, 117, 117, 117, 173, 173, 183, 183, 228, 228, 228, 228, 246, 246, 284, 284, 284, 284, 313, 313, 313, 313, 326, 326, 506, 506, 506, 506, 517, 517, 536, 536, 536, 536, 570, 570, 577, 577, 577, 577, 607, 607, 607, 607, 648, 648, 695, 695], "M": [46, 58, 65, 82, 93, 109, 114, 116, 117, 126, 134, 142, 161, 171, 211, 214, 225, 229, 234, 236, 243, 254, 278, 288, 291, 300, 326, 331, 338, 340, 494, 498, 518, 519, 533, 536, 539, 542, 547, 548, 563, 565, 582, 585, 588, 593, 599, 601, 610, 631, 636, 656, 686, 689], "L": [58, 58, 74, 74, 92, 92, 116, 116, 130, 130, 133, 133, 166, 166, 211, 211, 227, 227, 236, 236, 249, 249, 282, 282, 297, 297, 328, 328, 339, 339, 496, 496, 519, 519, 534, 534, 541, 541, 548, 548, 564, 564, 586, 586, 588, 588, 599, 599, 618, 618, 650, 650, 687, 687]}, "dispersion_cm-1": {"(ζ, 0, 0)": {"ζ = 0": [0, 0, 0, 57, 57, 84, 109, 109, 123, 126, 131, 180, 182, 183, 222, 223, 234, 234, 242, 243, 283, 284, 285, 285, 309, 310, 316, 316, 321, 329, 504, 508, 508, 516, 518, 534, 536, 537, 537, 553, 570, 570, 574, 574, 582, 582, 583, 600, 612, 612, 637, 656, 689, 699], "ζ = 1/4*": [29, 54, 57, 64, 94, 99, 111, 113, 115, 127, 130, 160, 163, 165, 219, 222, 226, 227, 241, 247, 259, 264, 286, 288, 301, 305, 317, 324, 333, 334, 499, 500, 515, 516, 529, 535, 540, 541, 544, 550, 566, 568, 577, 581, 584, 589, 589, 604, 612, 627, 639, 645, 687, 695], "ζ = 1/2": [46, 58, 65, 82, 93, 109, 114, 116, 117, 126, 134, 142, 161, 171, 211, 214, 225, 229, 234, 236, 243, 254, 278, 288, 291, 300, 326, 331, 338, 340, 494, 498, 518, 519, 533, 536, 539, 542, 547, 548, 563, 565, 582, 585, 588, 593, 599, 601, 610, 631, 636, 656, 686, 689]}, "(ζ, ζ, 0)": {"ζ = 0": [0, 0, 0, 57, 57, 84, 109, 109, 123, 126, 131, 180, 182, 183, 222, 223, 234, 234, 242, 243, 283, 284, 285, 285, 309, 310, 316, 316, 321, 329, 504, 508, 508, 516, 518, 534, 536, 537, 537, 553, 570, 570, 574, 574, 582, 582, 583, 600, 612, 612, 637, 656, 689, 699], "ζ = 1/3*": [78, 78, 93, 93, 103, 103, 111, 112, 112, 113, 135, 136, 171, 171, 195, 199, 201, 201, 252, 253, 253, 253, 287, 287, 302, 302, 316, 316, 342, 344, 507, 508, 511, 511, 535, 535, 538, 539, 539, 539, 565, 565, 586, 586, 586, 593, 596, 596, 631, 639, 639, 641, 688, 688], "ζ = 1/2": [46, 58, 65, 82, 93, 109, 114, 116, 117, 126, 134, 142, 161, 171, 211, 214, 225, 229, 234, 236, 243, 254, 278, 288, 291, 300, 326, 331, 338, 340, 494, 498, 518, 519, 533, 536, 539, 542, 547, 548, 563, 565, 582, 585, 588, 593, 599, 601, 610, 631, 636, 656, 686, 689]}, "(0, 0, ζ)": {"ζ = 0": [0, 0, 0, 57, 57, 84, 109, 109, 123, 123, 159, 180, 182, 183, 222, 222, 234, 234, 243, 248, 283, 283, 285, 285, 309, 309, 316, 316, 321, 329, 504, 504, 508, 508, 516, 518, 536, 536, 537, 537, 570, 570, 574, 574, 582, 582, 600, 600, 612, 612, 628, 656, 689, 699], "ζ = 1/4*": [20, 20, 32, 52, 52, 76, 112, 112, 122, 122, 164, 178, 182, 184, 224, 224, 232, 232, 244, 248, 283, 283, 285, 285, 310, 310, 315, 315, 322, 328, 504, 504, 507, 507, 517, 518, 536, 536, 537, 537, 570, 570, 575, 575, 580, 580, 603, 603, 611, 611, 635, 655, 691, 698], "ζ = 1/2": [38, 38, 38, 38, 58, 58, 117, 117, 117, 117, 173, 173, 183, 183, 228, 228, 228, 228, 246, 246, 284, 284, 284, 284, 313, 313, 313, 313, 326, 326, 506, 506, 506, 506, 517, 517, 536, 536, 536, 536, 570, 570, 577, 577, 577, 577, 607, 607, 607, 607, 648, 648, 695, 695]}}, "density_of_states": {"bin_width_cm-1": 40, "percent_of_modes": [1, 6, 9, 7, 3, 8, 7, 9, 6, 0, 0, 0, 8, 11, 13, 6, 3, 4]}, "mean_frequency_cm-1": 365, "mean_frequency_by_element_cm-1": {"Sr": 125, "Pd": 257, "Ir": 194, "O": 452}, "debye_temperature_of_the_mean_frequency_K": 701, "widest_gap_cm-1": 148, "branch_groups": [{"branches": 14, "range_cm-1": [0, 184], "kinetic_energy_percent": {"Sr": 40, "Ir": 27, "O": 17, "Pd": 15}}, {"branches": 16, "range_cm-1": [190, 346], "kinetic_energy_percent": {"O": 70, "Pd": 18}}, {"branches": 10, "range_cm-1": [494, 553], "kinetic_energy_percent": {"O": 91}}, {"branches": 12, "range_cm-1": [563, 657], "kinetic_energy_percent": {"O": 93}}, {"branches": 2, "range_cm-1": [686, 699], "kinetic_energy_percent": {"O": 99}}], "zero_point_energy_meV_per_atom": 67.9, "vibrational_free_energy_meV_per_atom": {"50 K": 68, "100 K": 66, "200 K": 56, "298 K": 39, "600 K": -49, "1000 K": -220}, "vibrational_entropy_J_per_K_mol_atoms": {"50 K": 1.8, "100 K": 5.6, "200 K": 13.3, "298 K": 20.0, "600 K": 34.8, "1000 K": 46.9}, "isochoric_heat_capacity_J_per_K_mol_atoms": {"50 K": 3.4, "100 K": 7.9, "200 K": 14.7, "298 K": 18.7, "600 K": 23.0, "1000 K": 24.2}, "isochoric_specific_heat_at_298_K_J_per_g_K": 0.35, "mean_on_site_force_constant_N_per_m": {"Sr": 92, "Pd": 568, "Ir": 707, "O": 221}, "rms_displacement_along_one_axis_at_298_K_Å": {"Sr": 0.089, "Pd": 0.07, "Ir": 0.07, "O": 0.095}, "rms_displacement_along_one_axis_at_0_K_Å": {"Sr": 0.042, "Pd": 0.031, "Ir": 0.028, "O": 0.057}, "rms_displacement_by_axis_at_298_K_Å": {"Sr": {"c": 0.078, "perpendicular to c": 0.094}, "Pd": {"c": 0.083, "perpendicular to c": 0.062}, "Ir": {"c": 0.085, "perpendicular to c": 0.061}, "O": {"c": 0.106, "perpendicular to c": 0.089}}}, "ground_state": {"method": "r²SCAN", "program": "dft", "energy_above_hull_meV_per_atom": 0, "magnetic_order": "antiferromagnetic"}, "notes_on_the_results": {"notes": ["The optical frequencies at Γ are without the shift of the longitudinal modes, which takes none above the highest.", "The zone's boundary is listed only where a wave doubles the cell. The softest mode there has 43% of its kinetic energy on Ir, 23% on Pd, 21% on O and 13% on Sr, and moves the atoms mostly perpendicular to c.", "The forces are those of its calculated antiferromagnetic order at 0 K.", "The remaining notes are on the crystal's structure and ground state.", "Without a U, the gap in r²SCAN of a compound with moments on an open d shell can be several times too narrow."]}, "run_times": {"this_property": ["r²SCAN single point, 48 runs (spin-polarised): from 23 s (18 atoms, 256 k-points) to 2.4 min (36 atoms, 128 k-points) on 16 vCPUs (AMD EPYC), summing to 77 min.", "PBEsol+U single point, 14 runs (18 atoms, spin-polarised): from 9 s (32 k-points, light settings) to 39 s (256 k-points) on 4 vCPUs (AMD EPYC), summing to 5.5 min.", "PBEsol+U search for the lowest filling of the orbitals, 2 runs (18 atoms, 12 k-points, spin-polarised, light settings): 7 to 9 s each on 4 vCPUs (AMD EPYC).", "PBEsol+U relaxation (18 atoms, 75 k-points, spin-polarised, 5 steps): 15 s on 16 vCPUs (AMD EPYC).", "PBEsol+U single point with band energies, 3 runs (18 atoms, 196 k-points, spin-polarised): from 18 s (bands at 37 k-points) to 29 s (bands at 87 k-points) on 16 vCPUs (AMD EPYC), summing to 66 s.", "PBEsol+U DFPT permittivity and Born charges with their ground state (18 atoms, 196 k-points, further k-points of its own for the field's response, spin-polarised): 86 s on 16 vCPUs (AMD EPYC).", "phonopy, phonon spectrum and thermal properties from given force constants (18 atoms): 6 s on 4 vCPUs (AMD EPYC).", "phonopy, phonon density of states from given force constants (18 atoms): 3 s on 4 vCPUs (AMD EPYC).", "phonopy, phonon dispersion from given force constants (18 atoms): 2 s on 4 vCPUs (AMD EPYC).", "Together these used 22 vCPU-hours."]}}